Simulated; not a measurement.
{"formula": "ZnInGaTe3S", "space_group": "P1", "property": "spin–orbit splittings at the band edges", "method": {"name": "r²SCAN with spin–orbit coupling", "program": "dft", "known_error": "In our tests on 11 semiconductors with no atom heavier than tellurium, r²SCAN's split-off energies were typically 5% under the measured ones (in Carrier and Wei, arXiv:cond-mat/0403409), while its gaps are usually too narrow, and its spin splittings have had only one test against measurement (Sakano et al., arXiv:1205.3005)."}, "notes": ["The bands, and so the gap, were made self-consistent with spin–orbit coupling, with no atom moved.", "Coordinates of k are in the reciprocal axes of the conventional cell.", "The remaining notes are on the crystal's structure and ground state.", "The gap in r²SCAN+rVV10 is typically 20 to 30% too narrow, by our tests.", "With spin–orbit coupling a gap in r²SCAN+rVV10 is usually too narrow, so it needn't be nearer the real one than the gap without."], "caution": "Some of these results are doubtful; see the notes after them.", "values": {"r²SCAN_gap_without_the_coupling_eV": 1.5, "r²SCAN_gap_with_the_coupling_eV": 1.33, "valence_top_at": "near k = (−0.01, 0.02, 0.01)", "conduction_bottom_at": "near k = (0.49, 0.51, −0.5)", "valence_spin_splitting_meV": 13, "valence_spin_splitting_coefficient_α_eV_Å": 0.45, "conduction_spin_splitting_meV": 9, "conduction_spin_splitting_coefficient_α_eV_Å": 0.43}, "structure": {"cell": {"a": 5.995, "b": 6.001, "c": 7.109, "alpha": 113.42, "beta": 114.85, "gamma": 91.76}, "sites": [["Zn", "1a", 0, 0, 0], ["In", "1a", 0.4643, 0.4659, 0.9935], ["Ga", "1a", 0.6971, 0.2379, 0.473], ["Te", "1a", 0.0894, 0.6189, 0.7099], ["Te", "1a", 0.581, 0.062, 0.7119], ["Te", "1a", 0.8795, 0.8778, 0.2706], ["S", "1a", 0.3517, 0.3422, 0.2478]], "relaxed_in": "r²SCAN+rVV10", "starting_structure": "a calculated one from the Open Quantum Materials Database"}, "ground_state": {"method": "r²SCAN+rVV10", "program": "dft", "energy_above_hull_meV_per_atom": 39, "magnetic_order": "none"}, "notes_on_the_results": {"notes": ["Without the coupling, the valence edge at Γ has three levels within 349 meV. With it, the second pair of levels there lies 181 meV lower than the first, and the third 809 meV lower. The closest fit to one threefold level has a split-off energy of 663 meV. That doesn't count as a value, since levels so far apart may be unrelated, and fit by chance.", "Without the coupling, the conduction edge isn't a threefold level that lies clear of the other bands, so it gets no split-off energy.", "Spins at the valence edge: the band's two branches lie 13 meV apart. The edge lies 0.029 Å⁻¹ from Γ, where time reversal makes them meet, and 3.2 meV higher than the band there. Near Γ they part by 2αk, with a linear coefficient α of 0.45 eV Å roughly along [1 −2 1], 0.07 roughly along [3 0 −1], and next to nothing at right angles to both. The edge's offset is partly in a direction with less splitting, and parts the levels only as 0.016 Å⁻¹ would at the largest α. The spins keep mostly to one axis, roughly along [1 3 3]. Their component along it makes up 100% of their squared length, with each direction of k weighted by its splitting squared. Rashba's pattern makes up 49% of the spins' squared length, with the same weights.", "Spins at the conduction edge: the band's two branches lie 9.4 meV apart. The edge lies 0.015 Å⁻¹ from the zone-boundary point k = (0.5, 0.5, −0.5), where time reversal makes them meet, and 2.1 meV lower than the band there. Near that point they part by 2αk, with a linear coefficient α of 0.43 eV Å roughly along [2 −2 3], 0.19 roughly along [3 0 −1], and 0.07 at right angles to both. The edge's offset is partly in a direction with less splitting, and parts the levels only as 0.011 Å⁻¹ would at the largest α. The spins mix Rashba's pattern with a radial one. Their component along any one axis makes up at most 83% of their squared length, with each direction of k weighted by its splitting squared. Rashba's pattern makes up 83% of the spins' squared length, with the same weights."]}, "run_times": {"this_property": ["r²SCAN single point, 2 runs (7 atoms): 14 s (4×4×4 k-mesh) and 41 s (210 k-points) on 4 vCPUs (AMD EPYC).", "r²SCAN single point with band energies (7 atoms, 4×4×4 k-mesh, bands at 196 k-points): 15 s on 16 vCPUs (AMD EPYC).", "r²SCAN single point with band energies (7 atoms, 4×4×4 k-mesh, bands at 29 k-points): 18 s on 4 vCPUs (AMD EPYC).", "r²SCAN+SOC single point with band energies (7 atoms, 4×4×4 k-mesh, with a search for the band edges over many further k-points): 43 s on 16 vCPUs (AMD EPYC).", "Together these used 20 vCPU-minutes."]}}